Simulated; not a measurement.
{"property": "XPS core-level shifts at a defect", "host": "bixbyite In₂O₃", "formula": "In2O3", "space_group": "Ia-3", "defect": "N on a site of O next to W on a site of In", "symbol": "N_O–W_In(+2)", "charge": 2, "series": ["Core-level shifts of N in bixbyite In₂O₃", "Core-level shifts of W in bixbyite In₂O₃", "Core-level shifts of the host's atoms around a guest on a site of O next to W on a site of In in bixbyite In₂O₃"], "method": "Every value is calculated by DFT, and not measured, in the plane-wave PAW program VASP 6.6.1. The cell has 160 sites, on a lattice from r²SCAN in our DFT code, with one mean-value k-point, a cutoff of 410 eV and the PAW files In_d, N, O and W_sv. The start is the lowest state of this charge in an earlier search of many sites, shapes and spins, in r²SCAN and HSE06. Its relaxation is in the meta-GGA r²SCAN, as a closed shell. That state's bonds, charges and core levels are used to choose at most three atoms, within 5.5 Å of the defect. On that structure, r²SCAN, the screened hybrid HSE06 and the GGA PBEsol give each one's binding energy as the difference of two total energies (ΔSCF), without and with a whole core hole. Its electron leaves the cell, the valence electrons relax, and the atoms and the other core electrons are held. The hole has no spin, and there is no spin–orbit coupling. Such an energy holds a constant of the PAW file, so only its shift is given, from a reference in the same supercell. Our own code aligns each cell with the perfect one by its far atoms' core levels, and takes out the potential of a charged defect's images, as Kumagai and Oba's point charges (Phys. Rev. B 89, 195205) in the crystal's calculated static permittivity. Bader charges are from critic2, with the smooth valence density summed in the whole density's basins, so they can differ from all-electron ones. The warm-ups start from neutral atoms' density, which in a charged cell draws a harmless warning from VASP's mixer (BRMIX).", "definitions": "A positive shift is to a higher binding energy. It's that between two peaks of one sample, with one Fermi level, in the limit of few defects. A defect that moves the Fermi level also moves all the peaks together, which isn't counted. A charged defect's own potential is counted, with no screening by free carriers or by a nearby defect of the other sign. The initial-state part is from the Kohn–Sham core level in the ground state, and the screening part is the rest, which is negative where the electrons screen the hole better than at the reference. The final state is the one that an SCF with a closed shell reached, and there are no satellites, widths or intensities. Few atoms lie beside a dilute defect, so a shift doesn't show that its peak could be seen. A small v is a vacancy.", "lab_check": "This method missed its lab check, whose mark was a mean miss of 25%. On 36 shifts of a host's atom with one or two known bonds changed, r²SCAN's mean miss was 0.63 eV, or 56% of the measured shifts' mean size (59% in HSE06 and 52% in PBEsol). Of the 34 that were measured at 0.3 eV or more, it gave 33 the right sign and 1 almost no shift, but it gave the smaller shift of Si–H in silicon the wrong sign. All are lines of O, C, Si, Ge or As, so no metal's line was checked, and none was measured at a lone defect in a bulk crystal. They are of the same bond at a surface, at an interface or in a film, where its strain, screening and charge differ. Our shift was too large in 13 of the 14 where our defect was charged (mostly O–H), and too small in 15 of the 22 where it was neutral. On 6 shifts between two forms of a guest, mostly in heavily doped or implanted samples, r²SCAN's mean miss was 2.55 eV (89%), with every sign right. Most of that miss is from two shifts in SiO₂ between forms of opposite charge, which it made about 2.5 times too large.", "known_error": "In our tests in r²SCAN, a cell about twice as large moved 35 shifts at 16 charged defects by a mean 0.02 eV (1.5% of their mean size) and at most 0.08, and 12 shifts at 6 neutral ones by a mean 0.04 eV (6%) and at most 0.15, at a deep defect in silicon. A cutoff of 600 eV with harder PAW files for the light elements moved 20 shifts by a mean 0.01 eV (0.7%). Like atoms' core levels in the perfect cells differ by up to 0.04 eV, and mostly by under 0.01, so a shift of under 0.1 eV means little. Searching 61 defects again, with three times the random moves, found a lower state at 7 of their 183 stable charges (4%).", "lines": [{"line": "N 1s", "atom": "N1", "which": "the defect's own N", "neighbours_in_r²SCAN": "1 W at 1.80 Å and 3 In at 2.32 to 2.39 Å", "Bader_charge_in_r²SCAN_e": -1.34, "against": "the line of N_O(-1) in the same crystal", "shift_eV": {"r²SCAN": 2.38, "HSE06": 2.47, "PBEsol": 2.12}, "agreement_between_methods": "The three methods agree on the sign. They span 0.35 eV, or 15% of their mean size.", "parts_in_r²SCAN_eV": {"initial_state": 2.23, "screening": 0.15}, "alignment_and_images_included_in_r²SCAN_eV": 0.84, "reference_sites_in_r²SCAN": [{"neighbours": "4 In at 2.09 to 2.16 Å", "Bader_charge_e": -1.5}]}, {"line": "W 4f", "atom": "W2", "which": "the defect's own W", "neighbours_in_r²SCAN": "1 N at 1.80 Å and 5 O at 1.91 to 2.30 Å", "Bader_charge_in_r²SCAN_e": 2.83, "against": "the line of W_In(+3) in the same crystal", "shift_eV": {"r²SCAN": -1.2, "HSE06": -1.35, "PBEsol": -1.09}, "agreement_between_methods": "The three methods agree on the sign. They span 0.26 eV, or 21% of their mean size.", "parts_in_r²SCAN_eV": {"initial_state": -1.23, "screening": 0.03}, "alignment_and_images_included_in_r²SCAN_eV": -0.29, "reference_sites_in_r²SCAN": [{"neighbours": "6 O at 1.88 to 2.11 Å", "Bader_charge_e": 3.01}]}, {"line": "O 1s", "atom": "O3", "which": "the O whose bonds the defect changes most, or one of several such, which is on or near a site of its own, 1.9 Å from the nearest part of the defect", "neighbours_in_r²SCAN": "1 W at 1.91 Å and 3 In at 2.29 to 2.42 Å", "Bader_charge_in_r²SCAN_e": -1.21, "against": "the line of O in the perfect crystal", "shift_eV": {"r²SCAN": 1.44, "HSE06": 1.48, "PBEsol": 1.35}, "agreement_between_methods": "The three methods agree on the sign. They span 0.13 eV, or 9% of their mean size.", "parts_in_r²SCAN_eV": {"initial_state": 1.56, "screening": -0.12}, "alignment_and_images_included_in_r²SCAN_eV": 0.54, "reference_sites_in_r²SCAN": [{"neighbours": "4 In at 2.13 to 2.23 Å", "Bader_charge_e": -1.29}]}], "structure_in_r²SCAN": {"shape": "One N lies on a 4-fold site of O, with 1 W at 1.80 Å, 3 In at 2.32 to 2.39 Å and 6 O at 2.66 to 2.98 Å. One W lies on a 6-fold site of In, with 1 N at 1.80 Å and 5 O at 1.91 to 2.30 Å. Those two atoms are 1.80 Å apart. The site of In that holds W is of kind 2 of 2, which has 6 O at 2.13 to 2.23 Å in the perfect crystal.", "largest_force_eV_per_Å": 0.04, "triplet_above_the_closed_shell_at_this_structure_and_k_point_eV": 2.33, "nearest_and_most_shifted_atoms": {"columns": "atom, x, y and z (Å from the defect's middle), Bader charge (e), and initial-state shift (eV; In 3d, N 1s, O 1s and W 4f) from its own site in the perfect crystal, or for one of the defect's own atoms from its reference", "rows": ["N1 0.450 -0.662 -0.410 -1.34 +2.23", "W2 -0.450 0.662 0.410 +2.83 -1.23", "O3 0.861 1.332 1.628 -1.21 +1.56", "O4 -1.531 -0.603 1.365 -1.22 +1.48", "O5 -1.847 1.318 -0.738 -1.21 +1.48", "O6 0.638 2.015 -0.894 -1.28 +0.95", "O7 -1.671 1.985 1.841 -1.28 +0.71", "In8 2.043 -2.109 0.466 +1.92 +0.69", "In9 -0.179 -2.127 -2.102 +1.92 +0.62", "In10 2.070 0.460 -1.762 +1.92 +0.84", "O11 1.061 -0.676 -3.228 -1.27 +0.70", "O12 1.062 -3.496 -0.887 -1.28 +0.59", "O13 3.341 -1.115 -0.958 -1.28 +0.67", "O14 -1.712 -3.054 -0.949 -1.28 +0.59", "O15 0.686 -3.054 1.880 -1.28 +0.60", "O16 2.989 -0.653 1.798 -1.27 +0.64", "In17 2.045 3.033 0.416 +1.94 +0.87", "In18 -3.039 3.013 0.512 +1.93 +0.82", "In19 2.040 0.399 3.353 +1.94 +0.77"]}, "references": {"N_O(-1)": "One N lies on a 4-fold site of O, with 4 In at 2.09 to 2.16 Å.", "W_In(+3)": "One W lies on a 6-fold site of In, with 6 O at 1.88 to 2.11 Å. The site of In that holds W is of kind 2 of 2, which has 6 O at 2.13 to 2.23 Å in the perfect crystal."}, "primitive_cell_Å": ["5.0785 5.0785 5.0785", "5.0785 -5.0785 -5.0785", "-5.0785 5.0785 -5.0785"], "supercell_matrix": [[-1, 1, 0], [-1, -1, -2], [-1, -2, -1]], "nearest_image_Å": 14.4}, "run_times": ["r²SCAN relaxation in VASP, with core levels and a triplet's single point, 3 runs (160 atoms): 1,202 to 2,068 s each on 16 vCPUs (AMD EPYC).", "r²SCAN relaxation of the perfect cell in VASP, with core levels and Bader charges (160 atoms): 545 s on 16 vCPUs (AMD EPYC).", "r²SCAN single point in VASP, and its Bader charges in critic2, 4 runs (160 atoms): 581 to 1,185 s each on 16 vCPUs (AMD EPYC).", "r²SCAN single points without a core hole and with each, in VASP, from a semilocal warm-up, 4 runs (160 atoms): 1,473 to 2,642 s each on 16 vCPUs (AMD EPYC, Intel Xeon).", "HSE06 single point without a core hole, in VASP, from a semilocal warm-up, 4 runs (160 atoms): 1,427 to 2,791 s each on 16 vCPUs (AMD EPYC, Intel Xeon).", "HSE06 single point with a core hole, in VASP, from a semilocal warm-up, 6 runs (160 atoms): 1,713 to 4,252 s each on 16 vCPUs (AMD EPYC).", "PBEsol single points without a core hole and with each, in VASP, from a semilocal warm-up, 4 runs (160 atoms): 307 to 1,874 s each on 16 vCPUs (AMD EPYC).", "PBEsol single point without a core hole, in VASP, from a semilocal warm-up (160 atoms): 215 s on 16 vCPUs (AMD EPYC)."]}